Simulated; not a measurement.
{"material": "MgCu₂ on SiGe(110)", "family": "metallic compounds on silicon and germanium", "design": {"semiconductor": "SiGe", "face": "(110)", "contact": "MgCu2"}, "name": "MgCu₂ on SiGe(110)", "semiconductor": "SiGe", "semiconductor_face": "(110)", "contact": "MgCu2", "contact_structure": "relaxed from COD 1524810", "contact_space_group": "Fd-3m", "spin": "none, so any magnetic order is left out", "terminating_element": null, "segregated_element": null, "method": "Periodic cells of alternating semiconductor and contact, each with two interfaces and its own orientation of the contact, which takes the strain. The learned potential PET-MAD chose each cell's endings and arrangement. Our DFT code then relaxed all but the semiconductor's middle in r²SCAN (PAW, 480 eV). A barrier joins r²SCAN's Fermi level to the bulk's HSE06 band edges through the electrostatic potential in that middle, with spin–orbit coupling in the valence edge. It and the interface energy are means of the cell's two interfaces. The interface energy is against the bulk semiconductor and the strained contact, whose strain energy is the learned potential's, at the chemical potentials given, which are in the middle of any range that is left free, and against the pure element for any added atoms. That with no reservoir has each cell at the potentials that favour it least, of those that the two crystals allow. A relaxation has settled once its forces are under 0.12 eV/Å and the next step promises under 0.03 eV, or once they are under 0.35 eV/Å and two steps have gained under 0.03 eV.", "check_against_measurements": {"summary": "This method failed its comparison with measurements on such contacts. Against published barriers of 12 compound contacts on Si and Ge, half of them sputtered nitrides and most with one reading, it was 0.30 eV off (root mean square). The difference between two contacts was 0.36 eV off, which is worse than the 0.26 eV of predicting none, and had the right sign in only 7 of 18 pairs that differ by 0.2 eV or more. Three of the nitrides, including the worst miss, had an amorphous layer at the interface, which the calculation lacks, but it fails without them too. SiGe and interface energies are unchecked. So these values are this method's, and aren't known to be a real contact's.", "properties": {}}, "notes": ["with one cell, the barrier is that of the arrangement found, and another search could give a different one", "every interface is clean and at 0 K; the search lets the outer 3 to 4 Å of each crystal mix, which for a reactive metal can take up most or all of the contact, as that may be only 11 Å thick", "the search is short and can miss the lowest arrangement, and the barriers have no image lowering or band bending", "the k-mesh is shifted to leave out the zone's centre, so states at a band's very edge aren't sampled; a negative barrier means that the Fermi level lies in the band, and its size is rough", "VASP supplied the band edges' small steps from the k-mesh to the true extrema, and the spin–orbit shift", "SiGe is an ordered crystal, which stands for the alloy with equal parts"], "electron_barrier_eV": 0.68, "hole_barrier_eV": 0.35, "hse06_band_gap_eV": 1.03, "interface_energy_J_per_m2": 0.77, "interface_energy_with_no_reservoir_J_per_m2": 0.81, "values_are": "means over the cells", "cells_without_a_result": 0, "barrier_standard_error_eV": 0.14, "barrier_standard_error_is": "from the 0.14 eV by which such a contact's cells usually scatter", "chemical_potentials_against_the_elements_eV": {"Si": 0.01, "Ge": 0.01, "Mg": -0.2, "Cu": -0.09}, "cells": [{"contact_face": "(110)", "contact_strains_percent": [-2.4, -2.4], "area_angstrom2": 65.2, "formula": "Cu37Ge39Mg20Si40", "electron_barrier_eV": 0.68, "hole_barrier_eV": 0.35, "interface_energy_J_per_m2": 0.77, "k_mesh": [4, 4, 1], "largest_force_eV_per_angstrom": 0.038, "relaxation_settled": true, "thickest_mixed_layer_angstrom": 0.2, "contact_atoms": 57, "contact_atoms_over_3.6_angstrom_from_the_semiconductors": 32, "structure_from_the_learned_potential": {"lattice_angstrom": [[3.921, 5.545, 0.0], [-7.841, 5.545, 0.0], [-3.932, -0.084, 37.834]], "species": ["Mg", "Mg", "Cu", "Mg", "Mg", "Cu", "Cu", "Cu", "Cu", "Cu", "Cu", "Cu", "Mg", "Mg", "Mg", "Si", "Mg", "Cu", "Cu", "Cu", "Si", "Si", "Si", "Ge", "Ge", "Ge", "Ge", "Ge", "Ge", "Si", "Si", "Si", "Si", "Si", "Si", "Ge", "Ge", "Ge", "Si", "Si", "Si", "Ge", "Ge", "Ge", "Si", "Si", "Si", "Ge", "Ge", "Ge", "Si", "Si", "Si", "Ge", "Ge", "Ge", "Si", "Si", "Si", "Ge", "Ge", "Ge", "Si", "Si", "Si", "Ge", "Ge", "Ge", "Si", "Si", "Si", "Ge", "Ge", "Ge", "Si", "Si", "Si", "Ge", "Ge", "Ge", "Ge", "Si", "Ge", "Ge", "Si", "Si", "Ge", "Si", "Si", "Si", "Ge", "Ge", "Ge", "Si", "Ge", "Ge", "Si", "Si", "Cu", "Cu", "Cu", "Cu", "Cu", "Cu", "Mg", "Mg", "Mg", "Mg", "Cu", "Cu", "Cu", "Cu", "Cu", "Cu", "Cu", "Cu", "Mg", "Mg", "Mg", "Mg", "Cu", "Cu", "Cu", "Cu", "Cu", "Cu", "Cu", "Cu", "Mg", "Mg", "Mg", "Mg", "Cu", "Cu", "Cu", "Cu"], "cartesian_positions_angstrom": [[-4.39, 6.994, -16.434], [-3.394, 4.178, -16.372], [-1.954, 8.356, -16.341], [0.513, 1.442, -16.324], [-0.466, 4.208, -16.295], [-3.884, 9.772, -16.274], [0.027, 6.971, -16.227], [2.01, 5.632, -16.222], [-5.765, 4.931, -15.143], [1.958, 3.496, -15.106], [-2.031, 6.246, -15.087], [-1.948, 2.113, -14.794], [-0.523, 8.331, -14.017], [-3.445, 8.305, -13.969], [0.53, 5.597, -13.874], [-3.931, 5.547, -13.849], [3.622, 5.692, -13.855], [-5.74, 6.975, -13.824], [0.105, 2.792, -13.702], [-1.88, 4.337, -13.649], [-1.955, 2.514, -12.101], [-5.911, 8.277, -11.905], [-1.936, 8.398, -11.751], [-3.814, 4.227, -11.717], [-3.967, 9.754, -11.708], [-0.074, 4.149, -11.681], [1.956, 6.9, -9.914], [-5.89, 6.924, -9.883], [-1.921, 6.989, -9.809], [-3.873, 5.612, -9.784], [-0.022, 5.539, -9.776], [-3.921, 11.083, -9.77], [-1.966, 2.763, -7.922], [-5.876, 8.292, -7.886], [-1.946, 8.346, -7.834], [-3.902, 4.183, -7.849], [0.007, 4.14, -7.832], [-3.929, 9.702, -7.816], [-3.911, 5.552, -5.878], [-7.847, 5.554, -5.872], [0.002, 5.541, -5.881], [-1.949, 6.937, -5.883], [-5.878, 6.932, -5.895], [1.956, 6.942, -5.915], [-1.96, 8.317, -3.921], [-5.881, 8.317, -3.921], [-1.96, 2.772, -3.921], [-3.921, 4.158, -3.921], [-3.921, 9.703, -3.921], [0.0, 4.158, -3.921], [-3.921, 5.545, -1.96], [0.0, 0.0, -1.96], [0.0, 5.545, -1.96], [-1.96, 6.931, -1.96], [-5.881, 6.931, -1.96], [1.96, 6.931, -1.96], [-1.96, 8.317, 0.0], [-5.881, 8.317, 0.0], [-1.96, 2.772, 0.0], [-3.921, 4.158, 0.0], [-3.921, 9.703, 0.0], [0.0, 4.158, 0.0], [-3.921, 5.545, 1.96], [-7.841, 5.545, 1.96], [0.0, 5.545, 1.96], [-1.96, 6.931, 1.96], [-5.881, 6.931, 1.96], [1.96, 6.931, 1.96], [-1.96, 8.317, 3.921], [1.96, 2.772, 3.921], [-1.96, 2.772, 3.921], [-3.921, 4.158, 3.921], [-3.921, 9.703, 3.921], [0.0, 4.158, 3.921], [-3.918, 5.532, 5.889], [-7.839, 5.55, 5.879], [-0.018, 5.556, 5.873], [-1.973, 6.947, 5.918], [-5.874, 6.925, 5.862], [1.958, 6.93, 5.904], [-0.026, 4.157, 7.815], [1.959, 2.814, 7.776], [-3.913, 4.124, 7.844], [-3.917, 9.726, 7.85], [-1.975, 8.307, 7.932], [-1.962, 2.728, 7.913], [-5.862, 6.942, 9.69], [-3.934, 5.526, 9.783], [-0.019, 5.525, 9.785], [-3.91, 11.127, 9.812], [-1.972, 6.903, 9.932], [1.929, 6.93, 9.945], [-0.095, 4.11, 11.679], [-5.828, 8.263, 11.679], [-4.043, 4.241, 11.787], [-3.749, 9.794, 11.805], [-2.047, 2.698, 12.044], [-1.915, 8.105, 12.085], [-5.708, 6.328, 12.887], [1.878, 4.714, 12.925], [0.035, 8.257, 13.768], [-3.901, 11.025, 13.962], [-1.91, 9.694, 13.944], [2.006, 6.928, 13.977], [-0.397, 5.599, 14.006], [0.444, 2.636, 14.075], [-3.424, 5.516, 14.116], [-4.389, 8.313, 14.155], [-1.906, 7.596, 15.122], [-2.003, 3.423, 15.241], [-5.906, 6.171, 15.326], [1.988, 4.89, 15.336], [-3.886, 6.924, 16.472], [-0.006, 4.108, 16.476], [-5.867, 8.297, 16.519], [-1.933, 5.532, 16.425], [0.49, 6.902, 16.51], [-3.401, 9.669, 16.548], [-4.399, 4.122, 16.527], [-0.485, 1.351, 16.53], [-5.834, 6.213, 17.782], [-1.968, 3.468, 17.754], [1.952, 4.829, 17.774], [-1.937, 7.582, 17.751], [-3.9, 11.067, 19.007], [0.009, 8.284, 19.037], [1.98, 6.926, 19.009], [-1.951, 9.658, 19.025], [-3.416, 5.513, 19.028], [0.503, 2.749, 18.982], [-4.387, 8.282, 19.013], [-0.48, 5.537, 19.015], [1.955, 4.807, 20.221], [-1.952, 7.598, 20.335], [-1.935, 3.49, 20.253], [-5.837, 6.204, 20.258]]}, "structure_relaxed_in_r2scan": {"lattice_angstrom": [[3.921, 5.545, 0.0], [-7.841, 5.545, 0.0], [-3.921, -0.07, 37.854]], "species": ["Mg", "Mg", "Cu", "Mg", "Mg", "Cu", "Cu", "Cu", "Cu", "Cu", "Cu", "Cu", "Mg", "Mg", "Mg", "Si", "Mg", "Cu", "Cu", "Cu", "Si", "Si", "Si", "Ge", "Ge", "Ge", "Ge", "Ge", "Ge", "Si", "Si", "Si", "Si", "Si", "Si", "Ge", "Ge", "Ge", "Si", "Si", "Si", "Ge", "Ge", "Ge", "Si", "Si", "Si", "Ge", "Ge", "Ge", "Si", "Si", "Si", "Ge", "Ge", "Ge", "Si", "Si", "Si", "Ge", "Ge", "Ge", "Si", "Si", "Si", "Ge", "Ge", "Ge", "Si", "Si", "Si", "Ge", "Ge", "Ge", "Si", "Si", "Si", "Ge", "Ge", "Ge", "Ge", "Si", "Ge", "Ge", "Si", "Si", "Ge", "Si", "Si", "Si", "Ge", "Ge", "Ge", "Si", "Ge", "Ge", "Si", "Si", "Cu", "Cu", "Cu", "Cu", "Cu", "Cu", "Mg", "Mg", "Mg", "Mg", "Cu", "Cu", "Cu", "Cu", "Cu", "Cu", "Cu", "Cu", "Mg", "Mg", "Mg", "Mg", "Cu", "Cu", "Cu", "Cu", "Cu", "Cu", "Cu", "Cu", "Mg", "Mg", "Mg", "Mg", "Cu", "Cu", "Cu", "Cu"], "cartesian_positions_angstrom": [[-4.397, 6.986, -16.431], [-3.403, 4.15, -16.364], [-1.956, 8.351, -16.351], [0.502, 1.426, -16.323], [-0.477, 4.193, -16.305], [-3.89, 9.754, -16.276], [0.011, 6.951, -16.236], [2.005, 5.627, -16.218], [-5.756, 4.924, -15.15], [1.946, 3.487, -15.099], [-2.059, 6.227, -15.091], [-1.957, 2.101, -14.772], [-0.533, 8.31, -13.995], [-3.443, 8.3, -13.934], [0.528, 5.586, -13.886], [-3.947, 5.511, -13.826], [3.617, 5.674, -13.881], [-5.742, 6.973, -13.794], [0.096, 2.783, -13.687], [-1.869, 4.341, -13.629], [-1.962, 2.494, -12.122], [-5.888, 8.293, -11.873], [-1.932, 8.406, -11.709], [-3.825, 4.225, -11.688], [-3.948, 9.777, -11.695], [-0.061, 4.164, -11.682], [1.954, 6.912, -9.901], [-5.884, 6.931, -9.864], [-1.923, 6.989, -9.788], [-3.873, 5.614, -9.753], [-0.019, 5.546, -9.752], [-3.919, 11.098, -9.75], [-1.964, 2.774, -7.907], [-5.872, 8.303, -7.874], [-1.942, 8.348, -7.826], [-3.902, 4.186, -7.83], [0.007, 4.145, -7.822], [-3.922, 9.705, -7.812], [-3.912, 5.557, -5.869], [-7.844, 5.55, -5.87], [0.002, 5.542, -5.875], [-1.95, 6.942, -5.879], [-5.879, 6.936, -5.893], [1.959, 6.941, -5.912], [-1.96, 8.317, -3.921], [-5.881, 8.317, -3.921], [-1.96, 2.772, -3.921], [-3.921, 4.158, -3.921], [-3.921, 9.703, -3.921], [0.0, 4.158, -3.921], [-3.921, 5.545, -1.96], [0.0, 0.0, -1.96], [0.0, 5.545, -1.96], [-1.96, 6.931, -1.96], [-5.881, 6.931, -1.96], [1.96, 6.931, -1.96], [-1.96, 8.317, 0.0], [-5.881, 8.317, 0.0], [-1.96, 2.772, 0.0], [-3.921, 4.158, 0.0], [-3.921, 9.703, 0.0], [0.0, 4.158, 0.0], [-3.921, 5.545, 1.96], [-7.841, 5.545, 1.96], [0.0, 5.545, 1.96], [-1.96, 6.931, 1.96], [-5.881, 6.931, 1.96], [1.96, 6.931, 1.96], [-1.96, 8.317, 3.921], [1.96, 2.772, 3.921], [-1.96, 2.772, 3.921], [-3.921, 4.158, 3.921], [-3.921, 9.703, 3.921], [0.0, 4.158, 3.921], [-3.917, 5.531, 5.885], [-7.838, 5.547, 5.875], [-0.011, 5.553, 5.87], [-1.969, 6.944, 5.915], [-5.874, 6.924, 5.854], [1.961, 6.932, 5.901], [-0.014, 4.16, 7.811], [1.966, 2.812, 7.762], [-3.911, 4.125, 7.835], [-3.914, 9.723, 7.84], [-1.97, 8.308, 7.92], [-1.954, 2.738, 7.9], [-5.856, 6.945, 9.664], [-3.931, 5.528, 9.762], [0.001, 5.536, 9.768], [-3.898, 11.126, 9.79], [-1.965, 6.902, 9.917], [1.946, 6.943, 9.935], [-0.074, 4.11, 11.66], [-5.813, 8.267, 11.648], [-4.029, 4.245, 11.781], [-3.736, 9.797, 11.787], [-2.031, 2.713, 12.025], [-1.918, 8.105, 12.082], [-5.755, 6.338, 12.881], [1.882, 4.712, 12.902], [0.026, 8.273, 13.771], [-3.917, 11.034, 13.966], [-1.92, 9.71, 13.953], [1.995, 6.926, 13.953], [-0.395, 5.588, 14.018], [0.45, 2.642, 14.071], [-3.44, 5.519, 14.115], [-4.399, 8.317, 14.142], [-1.921, 7.589, 15.081], [-2.014, 3.421, 15.235], [-5.913, 6.169, 15.335], [1.991, 4.879, 15.33], [-3.888, 6.918, 16.468], [-0.009, 4.101, 16.477], [-5.865, 8.301, 16.52], [-1.936, 5.535, 16.418], [0.481, 6.893, 16.507], [-3.402, 9.655, 16.544], [-4.404, 4.117, 16.538], [-0.482, 1.347, 16.525], [-5.837, 6.218, 17.78], [-1.975, 3.462, 17.748], [1.956, 4.829, 17.774], [-1.94, 7.577, 17.754], [-3.899, 11.07, 19.017], [0.003, 8.275, 19.041], [1.987, 6.934, 19.004], [-1.951, 9.668, 19.035], [-3.42, 5.5, 19.035], [0.507, 2.742, 18.986], [-4.379, 8.279, 19.028], [-0.477, 5.538, 19.021], [1.953, 4.816, 20.228], [-1.949, 7.599, 20.356], [-1.937, 3.483, 20.274], [-5.843, 6.202, 20.281]]}}], "run_times": ["structure search with the learned potential PET-MAD (136 atoms): 846 s on 16 vCPUs (AMD EPYC).", "r²SCAN relaxation in our DFT code (136 atoms): 136 s on 16 vCPUs (Intel Xeon).", "r²SCAN single point in our DFT code (136 atoms): 642 s on 16 vCPUs (AMD EPYC)."]}